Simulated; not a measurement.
{"formula": "PaSe2BrCl", "space_group": "P-1", "property": "relaxed structure and formation energy", "method": {"name": "r²SCAN+rVV10", "program": "dft", "known_error": "On compounds of Pa to Cm in our tests, with or without rVV10, it missed over 50 measured formation enthalpies by 0.07 to 0.08 eV per atom and 147 volumes by 2.2% on average. Its competing phases and elements may have used any of our builds. Put on one zero, their energies agreed within 0.13 meV per atom in nine of ten, but about one magnetic run in fifty ended in another state."}, "notes": ["A learned potential took the relaxation's first steps, and DFT finished it. No distortion of lower symmetry was looked for, except any that an order of spins or orbitals brings, so the crystal may be unstable against one.", "The hull is built from a list of measured and predicted phases of these elements, in the same method. Most of those were relaxed by a learned potential and then loosely by DFT, which in a few left the potential's cell as it was.", "In our tests the cohesive energies of Th to Cm missed by up to 1 eV per atom.", "A label such as Se1 counts that element's sites, in the structure's order.", "Our list of phases has no other structure of this formula, so none was compared.", "Few compounds of Pa have been made, so a missing competing phase is likelier than usual.", "A partly filled 5f shell has several states in r²SCAN, and a calculation can end in one that is up to 0.1 eV per atom above the lowest, with another gap and another ranking of the magnetic orders.", "The moments on protactinium are the spins alone, without the orbital moment, which opposes the spin and is usually as large or larger. The real moments on protactinium, and their order, may be quite different, or they may vanish.", "Protactinium has no stable isotope, so this crystal is radioactive.", "r²SCAN+rVV10 can choose the wrong magnetic order, or give one to a crystal that really has none."], "caution": "Some of these results are doubtful; see the notes after them.", "structure": {"cell": {"a": 6.998, "b": 7.358, "c": 7.418, "alpha": 66.61, "beta": 67.99, "gamma": 61.93}, "sites": [["Pa", "2i", 0.1335, 0.2117, 0.5044], ["Se", "2i", 0.0634, 0.5976, 0.1627], ["Se", "2i", 0.2616, 0.4635, 0.6297], ["Br", "2i", 0.4122, 0.8433, 0.7597], ["Cl", "2i", 0.1697, 0.9836, 0.2656]], "relaxed_in": "r²SCAN+rVV10", "before_relaxation": {"source": "a calculated one from the Open Quantum Materials Database", "space_group": "P-1", "cell": {"a": 7.021, "b": 7.34, "c": 7.902, "alpha": 67.95, "beta": 69.06, "gamma": 62.37}, "sites": [["Pa", "2i", 0.138, 0.2149, 0.4993], ["Se", "2i", 0.0673, 0.5902, 0.1863], ["Se", "2i", 0.2621, 0.4641, 0.6231], ["Br", "2i", 0.4122, 0.8482, 0.7396], ["Cl", "2i", 0.1617, 0.9827, 0.2825]]}}, "values": {"formation_energy_eV_per_atom": -1.506, "energy_above_hull_meV_per_atom": 39, "cohesive_energy_eV_per_atom": 4.52, "band_gap_eV": 0.28, "gap_is_direct": true, "least_direct_gap_eV": 0.28, "density_g_per_cm3": 5.57, "volume_Å3_per_atom": 30.09, "magnetic_order": "ferromagnetic", "kind_of_order_is_decided_in_this_method": false, "net_moment_μB_per_formula_unit": 1.0, "dimensions_of_bonding": 2, "is_polar": false, "nearest_neighbours_Å": {"Se–Se": 2.35, "Pa–Cl": 2.76, "Pa–Br": 2.91}, "neighbours": {"Pa": "2 Cl at 2.76 and 2.77 Å, 4 Se (1 at 2.88, 1 at 2.89 and 2 at 2.94 Å) and 2 Br at 2.91 and 2.98 Å", "Se1": "1 Se at 2.35 Å and 2 Pa at 2.89 and 2.94 Å", "Se2": "1 Se at 2.35 Å and 2 Pa at 2.88 and 2.94 Å", "Br": "2 Pa at 2.91 and 2.98 Å (102° apart)", "Cl": "2 Pa at 2.76 and 2.77 Å (104° apart)"}, "shortest_distances_of_other_pairs_Å": {"Pa–Pa": 3.73}, "lowest_mixture_of_other_formulas": [{"formula": "PaSe3", "space_group": "P2_1/m", "share_of_atoms": 0.44, "formation_energy_eV_per_atom": -1.356, "structure_is_by_analogy": true}, {"formula": "PaCl4", "space_group": "I4_1/amd", "share_of_atoms": 0.25, "formation_energy_eV_per_atom": -2.295, "structure_is_from": "the Materials Project"}, {"formula": "PaBr5", "space_group": "P2_1/c", "share_of_atoms": 0.24, "formation_energy_eV_per_atom": -1.562, "structure_is_from": "the Materials Project"}, {"formula": "Se", "share_of_atoms": 0.07}], "energy_above_that_mixture_meV_per_atom": 39}, "notes_on_the_results": {"notes": ["Through its 4 Se, 2 Br and 2 Cl, Pa shares a face with 1 Pa, and edges with 2 Pa.", "The strongest bonds, judged by their lengths, form layers, and the shortest contact between those is Se–Br at 3.54 Å.", "The formation energy is relative to tetragonal Pa, trigonal Se, solid Br₂ and Cl₂ molecules.", "The magnetic order is undecided, since the lowest states are too close to rank with confidence.", "The band gap is direct, at a point near k = (0.5, 0.5, 0.33). Both edges of the gap belong to the majority spin. The valence bands are as high at the zone-boundary point k = (0.5, 0.5, 0.5), to within 0.01 eV. r²SCAN puts the filled 5f levels of protactinium too high and the empty ones too low, so the real gap may be much wider than r²SCAN's, as it was by 1.5 to 2 eV in our tests of three dioxides. Here k is in the reciprocal axes of the conventional cell.", "Its bands and formation energy have no values with spin–orbit coupling, since the further runs for that didn't find the crystal's magnetic state again. In r²SCAN+rVV10 their gaps are 0.18 eV with it and 0.28 eV without it, on their own k-mesh."]}, "run_times": {"relaxation_and_ground_state": ["The learned potential PET-MAD, first guess at the structure, which DFT may not use (10 atoms): 16 s on 4 vCPUs (AMD EPYC).", "r²SCAN+rVV10 single point, 31 runs (spin-polarised): from 6 s (10 atoms, 60 k-points, light settings) to 52 s (10 atoms, 100 k-points, light settings) on 16 vCPUs, summing to 11 min.", "r²SCAN+rVV10 single point (10 atoms, 48 k-points, light settings): 15 s on 4 vCPUs (Intel Xeon).", "r²SCAN+rVV10 relaxation, 6 runs (spin-polarised): from 34 s (10 atoms, 144 k-points, 2 steps) to 71 s (20 atoms, 32 k-points, 9 steps) on 16 vCPUs (Intel Xeon), summing to 5.0 min.", "r²SCAN+rVV10 single point with band energies, 5 runs (10 atoms, spin-polarised): from 19 s (48 k-points, bands at 19 k-points) to 59 s (144 k-points, bands at 252 k-points) on 16 vCPUs (Intel Xeon), summing to 3.4 min.", "r²SCAN+rVV10+SOC single point with band energies, 2 runs (10 atoms, 48 k-points): 43 s (with a search for the band edges over many further k-points) and 56 s (bands at 19 k-points) on 16 vCPUs (Intel Xeon).", "Together these used 5.8 vCPU-hours."]}}